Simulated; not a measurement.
{"formula": "MgS", "space_group": "Fm-3m", "property": "the elastic constants, and the bulk, shear and Young's moduli", "method": {"name": "small strains, starting from the crystal as relaxed in revPBE", "program": "our DFT code", "run_in": "revPBE", "as_run": ["Our DFT code strained the relaxed crystal, in revPBE."], "in_general": "The cell is strained slightly along each independent direction, its atoms are relaxed, and the elastic constants are read from the stresses, in the ground state's own method and magnetic order. The moduli are Hill's means for a dense polycrystal at 0 K. They say how a perfect crystal gives at first, and nothing of when it yields or breaks. Our DFT code, VASP or ABINIT gives the forces and stresses, and our own scripts fit the constants to them. Outside our DFT code they also relax the atoms, and they correct VASP's stress for its cutoff."}, "notes": ["Our DFT code strained the relaxed crystal, in revPBE."], "structure": {"cell": {"a": 5.27}, "sites": [["Mg", "4a", 0, 0, 0], ["S", "4b", 0.5, 0.5, 0.5]], "relaxed_in": "revPBE", "starting_structure": "a measured one from the Crystallography Open Database"}, "values": {"bulk_modulus_in_GPa": 70, "shear_modulus_in_GPa": 49, "Young's_modulus_in_GPa": 120}, "notes_on_the_results": {"notes": ["Elastic constants in GPa (atoms relaxed under strains of about 1%): C₁₁ = 130, C₁₂ = 40.6, C₄₄ = 52.7.", "A polycrystal, by Hill's mean: bulk modulus 70.2 GPa, shear modulus 49.3 GPa, Young's modulus 120 GPa, Poisson's ratio 0.22."]}, "run_times": {"this_calculation": ["Our DFT code, revPBE relaxation in a fixed cell for the elastic constants, 2 runs (2 atoms, 8×8×8 k-mesh, 1 step): 3 s each on 4 vCPUs (Intel Xeon)."]}}